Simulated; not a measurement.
{"material": "bilayer ZrTeS", "family": "van der Waals bilayers", "design": {"layer": "ZrTeS"}, "joint": "bilayer ZrTeS", "method": "Two layers in vacuum, at 0 K, with their atoms and lattice relaxed in r²SCAN+rVV10 (PAW, 500 eV, and 700 eV for the lattice). They are also pressed up to 1.2 Å closer and relaxed again, and the lower minimum is kept. Stiffnesses are those between the layers' centres of mass, with each plane of atoms free to move as a whole, and that for shear is the mean of two directions. The parted layers keep the joint's lattice. Where a crystal has two unlike gaps that alternate, only one is calculated. Band gaps are found on a k-mesh, where any spin–orbit shift is r²SCAN's, and any shift to HSE06 is interpolated from a mesh that may be coarser. Energies and forces have no spin–orbit coupling or dipole correction. No other stacking, magnetic order or charge-density wave is sought.", "check_against_measurements": {"summary": "Against the shear modes of few-layer graphene, hBN and 18 stacks of chalcogenides, measured by Raman scattering or pump and probe, the mean shear stiffness was 38% off in a change between two of them, and it met the check's bar only without Bi₂Te₃ (Zhao et al., 2014), which had been set aside beforehand. It was too low in every case, and by 26 to 62% in the tellurides, among them MnBi₂Te₄ (Bartram et al., 2022), the only magnet or ternary, and one crystal's softer direction was threefold off (Froehlicher et al., 2017). Against breathing modes the normal stiffness was too low in 17 of 20 crystals, and most of its error is from Bi₂Te₃ and MnBi₂Te₄, whose measurements others contradict. The gap was 0.15 Å wider on average than 26 bulk crystals' (Crystallography Open Database), or 0.08 Å without the four whose outermost atoms are pnictogens. The work of separation missed its bar, and at 0.19 J/m² off in a change did no better than predicting none.", "properties": {"shear stiffness": {"bar": "met", "least_change_taken_as_resolved": "40%"}, "normal stiffness": {"bar": "missed, with an error in a change of 76% on all 20 crystals, against a bar of 28%, and 104% for predicting no change", "least_change_taken_as_resolved": "80%"}, "gap between the layers": {"bar": "missed, with an error in a change of 0.33 Å, against a bar of 0.15, and 0.64 for predicting no change", "least_change_taken_as_resolved": "0.35 Å"}}, "failed": {"work of separation": "an error in a change of 0.19 J/m², against a bar of 0.10 and 0.19 for predicting no change"}}, "start": "The layers began as they lie in a library's structure of the crystal, which a learned potential had relaxed. The library doesn't list that structure as measured. Their gap began at 3.59 Å. Once relaxed, they were pressed 1.2 Å closer and relaxed again, which led to the same energy, within 0.002 J/m².", "spins": "The calculation has no spin polarisation.", "k_mesh": [16, 16], "values": {"normal_stiffness_GPa_per_nm": 52.9, "breathing_mode_per_cm": 30.2, "breathing_mode_share_of_rigid_motion": 1.0, "shear_stiffness_GPa_per_nm": 15.6, "shear_modes_per_cm": [16.4, 16.4], "gap_between_outermost_nuclei_angstrom": 3.198, "nearest_atoms": "S–Te", "nearest_distance_angstrom": 3.89, "work_of_separation_J_per_m2": 0.281, "rigid_pull_angstrom_and_J_per_m2": [[-0.356, 0.0499], [-0.176, 0.0101], [0.004, 0.0], [0.184, 0.0077], [0.364, 0.0253], [0.544, 0.0477], [0.724, 0.0715], [0.904, 0.0948], [1.084, 0.1165]], "one_layer_as_it_lies_in_the_joint": {"method": "HSE06 plus r²SCAN's spin–orbit shift; so small a gap may close between the mesh's points", "band_gap_eV": 0.23}, "bilayer": {"method": "HSE06 plus r²SCAN's spin–orbit shift; so small a gap may close between the mesh's points", "band_gap_eV": 0.16}}, "structure_before_relaxing": {"lattice_angstrom": [[3.8288, 0.0, 0.0], [-1.9144, 3.3158, 0.0], [0.0, 0.0, 25.92]], "symbols": ["Zr", "S", "Te", "Zr", "S", "Te"], "positions_angstrom": [[0.0, 2.211, 9.859], [1.914, 1.105, 11.164], [0.0, 0.0, 7.928], [0.0, 2.211, 16.687], [1.914, 1.105, 17.992], [0.0, 0.0, 14.756]], "layer": [0, 0, 0, 1, 1, 1]}, "structure": {"lattice_angstrom": [[3.8338, 0.0, 0.0], [-1.9169, 3.3202, 0.0], [0.0, 0.0, 25.92]], "symbols": ["Zr", "S", "Te", "Zr", "S", "Te"], "positions_angstrom": [[0.0, 2.213, 10.075], [1.917, 1.107, 11.36], [0.0, 0.0, 8.176], [0.0, 2.213, 16.456], [1.917, 1.107, 17.74], [0.0, 0.0, 14.558]], "layer": [0, 0, 0, 1, 1, 1]}, "run_times": ["r²SCAN+rVV10 relaxation of the lattice in the DFT code, 2 runs (6 atoms): 227 to 366 s each on 4 vCPUs (Intel Xeon).", "r²SCAN+rVV10 relaxation, 3 runs (3 to 6 atoms): 28 to 74 s each on 4 vCPUs (Intel Xeon).", "r²SCAN+rVV10 single points, 6 runs (6 atoms): 120 to 702 s each on 4 vCPUs (Intel Xeon).", "r²SCAN+rVV10 band edges, 4 runs (3 to 6 atoms): 3 to 9 s each on 16 vCPUs (AMD EPYC).", "r²SCAN spin–orbit band edges, 2 runs (3 to 6 atoms): 20 to 32 s each on 16 vCPUs (AMD EPYC).", "HSE06 band edges, 2 runs (3 to 6 atoms): 8 to 52 s each on 16 vCPUs (AMD EPYC)."]}